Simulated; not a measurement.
{"formula": "Na2CaPbCl8", "space_group": "P2/m", "property": "relaxed structure and formation energy", "method": {"name": "r²SCAN+rVV10", "program": "our DFT code"}, "notes": ["A learned potential took the relaxation's first steps, and DFT finished it. No distortion of lower symmetry was looked for, except any that an order of spins or orbitals brings, so the crystal may be unstable against one.", "The values with spin–orbit coupling rest on a further run, with no atom moved. All the others leave it out. In our tests on six compounds, our DFT code and VASP differed by 0.01 eV per atom on average in the coupling's effect on the formation energy.", "The hull is built from a list of measured and predicted phases of these elements, in the same method. Most of those were relaxed by a learned potential and then loosely by DFT, which in a few left the potential's cell as it was.", "Without spin–orbit coupling, which lowers free atoms of Tl, Pb, Bi and Po, the cohesive energy is too high.", "A label such as Cl1 counts that element's sites, in the structure's order.", "The formation energy is relative to bcc Na, fcc Ca, fcc Pb and Cl₂ molecules.", "Our list of phases has no other structure of this formula, so none was compared."], "caution": "Some of these results are doubtful; see the notes after them.", "structure": {"cell": {"a": 6.132, "b": 8.146, "c": 6.411, "beta": 92.48}, "sites": [["Na", "2i", 0, 0.2418, 0], ["Ca", "1g", 0.5, 0, 0.5], ["Pb", "1h", 0.5, 0.5, 0.5], ["Cl", "2m", 0.2364, 0, 0.1695], ["Cl", "2n", 0.2579, 0.5, 0.1699], ["Cl", "4o", 0.2665, 0.2714, 0.6509]], "relaxed_in": "r²SCAN+rVV10", "before_relaxation": {"source": "a calculated one from the Alexandria database", "space_group": "P2/m", "cell": {"a": 6.378, "b": 8.311, "c": 6.602, "beta": 94.07}, "sites": [["Na", "2i", 0, 0.2389, 0], ["Ca", "1g", 0.5, 0, 0.5], ["Pb", "1h", 0.5, 0.5, 0.5], ["Cl", "2m", 0.2321, 0, 0.1769], ["Cl", "2n", 0.25, 0.5, 0.1774], ["Cl", "4o", 0.2809, 0.2717, 0.6518]]}}, "values": {"formation_energy_eV_per_atom": -1.751, "energy_above_hull_meV_per_atom": 67, "cohesive_energy_eV_per_atom": 3.26, "band_gap_eV": 1.03, "gap_is_direct": false, "least_direct_gap_eV": 1.09, "density_g_per_cm3": 2.99, "volume_Å3_per_atom": 26.66, "magnetic_order": "none", "formation_energy_with_spin_orbit_eV_per_atom": -1.732, "band_gap_with_spin_orbit_eV": 1.05, "least_direct_gap_with_spin_orbit_eV": 1.11, "dimensions_of_bonding": 3, "is_polar": false, "nearest_neighbours_Å": {"Pb–Cl": 2.53, "Ca–Cl": 2.61, "Na–Cl": 2.65}, "neighbours": {"Na": "6 Cl (2 at 2.65, 2 at 2.82 and 2 at 2.84 Å) [NaCl₆ octahedron, angles 84 to 96°]", "Ca": "6 Cl (2 at 2.61 and 4 at 2.83 Å) [CaCl₆ octahedron, angles 77 to 103°]", "Pb": "6 Cl (2 at 2.53 and 4 at 2.56 Å) [PbCl₆ octahedron, angles 87 to 93°]", "Cl1": "1 Ca at 2.61 Å and 2 Na at 2.65 Å", "Cl2": "1 Pb at 2.53 Å and 2 Na at 2.82 Å", "Cl3": "1 Pb at 2.56 Å, 1 Ca at 2.83 Å and 1 Na at 2.84 Å"}, "shortest_distances_of_other_pairs_Å": {"Na–Na": 3.94}, "lowest_mixture_of_other_formulas": [{"formula": "NaCl", "space_group": "Fm-3m", "share_of_atoms": 0.333, "formation_energy_eV_per_atom": -2.147, "structure_is_from": "the Materials Project"}, {"formula": "PbCl2", "space_group": "Pnma", "share_of_atoms": 0.25, "formation_energy_eV_per_atom": -1.464, "structure_is_from": "the Materials Project"}, {"formula": "CaCl2", "space_group": "Pbca", "share_of_atoms": 0.25, "formation_energy_eV_per_atom": -2.808, "structure_is_by_analogy": true}, {"formula": "Cl2", "space_group": "Cmce", "share_of_atoms": 0.167, "formation_energy_eV_per_atom": -0.207, "structure_is_from": "the Materials Project"}], "energy_above_that_mixture_meV_per_atom": 67}, "notes_on_the_results": {"notes": ["Through its 6 Cl, Na shares edges with 2 Na, and corners with 4 Ca and 4 Pb. Through its 6 Cl, Ca shares edges with 2 Pb, and corners with 8 Na. Through its 6 Cl, Pb shares edges with 2 Ca, and corners with 8 Na.", "The CaCl₂ in the mixture lies 10 meV per atom below a measured form, which is in space group Pnnm (COD 1011280).", "No moments survive from a start with parallel spins.", "The band gap is indirect, from the zone-boundary point k = (0.5, 0.5, 0) to Γ. The least direct gap lies at Γ. Here k is in the reciprocal axes of the conventional cell.", "At its size, the gap in r²SCAN+rVV10 is typically 20 to 40% too narrow, by our tests, and can be under half the real one."], "on_the_method": {"known_error": "On compounds with a large volume per atom in our tests, it missed measured formation enthalpies by 0.06 eV per atom and volumes by 1.7% on average. Its competing phases and elements may have used any of our builds. Put on one zero, their energies agreed within 0.13 meV per atom in nine of ten, but about one magnetic run in fifty ended in another state."}}, "run_times": {"relaxation_and_ground_state": ["The learned potential PET-MAD, first guess at the structure, which DFT may not use (12 atoms): 18 s on 4 vCPUs (AMD EPYC).", "Our DFT code, r²SCAN+rVV10 single point, 2 runs (12 atoms): 27 s (24 k-points) and 50 s (36 k-points, spin-polarised) on 4 vCPUs (Intel Xeon).", "Our DFT code, r²SCAN+rVV10 single point (12 atoms, 120 k-points): 16 s on 16 vCPUs (Intel Xeon).", "Our DFT code, r²SCAN+rVV10 relaxation (12 atoms, 36 k-points, 6 steps): 11 s on 16 vCPUs (Intel Xeon).", "Our DFT code, r²SCAN+rVV10 single point with band energies, 2 runs (12 atoms, 36 k-points): 5 s (bands at 92 k-points) and 8 s (bands at 44 k-points) on 16 vCPUs.", "Our DFT code, r²SCAN+rVV10 single point with band energies (12 atoms, 36 k-points, bands at 11 k-points): 42 s on 4 vCPUs (Intel Xeon).", "Our DFT code, r²SCAN+rVV10+SOC single point with band energies (12 atoms, 24 k-points, bands at 12 k-points): 19 s on 16 vCPUs (Intel Xeon).", "Together these used 25 vCPU-minutes."]}}